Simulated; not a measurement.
{"formula": "Ni2IrGa3", "space_group": "P4/mmm", "property": "relaxed structure and formation energy", "method": {"name": "r²SCAN", "program": "dft", "known_error": "On alloys and other crystals with few anions or none in our tests, it missed measured formation enthalpies by 0.05 eV per atom and volumes by 1.5% on average. Its competing phases and elements may have used any of our builds. Put on one zero, their energies agreed within 0.13 meV per atom in nine of ten, but about one magnetic run in fifty ended in another state."}, "notes": ["A learned potential took the relaxation's first steps, and DFT finished it. No distortion of lower symmetry was looked for, except any that an order of spins or orbitals brings, so the crystal may be unstable against one.", "The values with spin–orbit coupling rest on a further run, with no atom moved. All the others leave it out.", "The hull is built from a list of measured and predicted phases of these elements, in the same method. Most of those were relaxed by a learned potential and then loosely by DFT, which in a few left the potential's cell as it was.", "In our tests the cohesive energies of 22 transition metals missed by 0.4 eV per atom on average, and a compound carries its elements' errors in proportion.", "The states at the Fermi level are averaged over about 0.1 eV.", "A label such as Ga1 counts that element's sites, in the structure's order.", "The formation energy is relative to ferromagnetic fcc Ni, fcc Ir and α-Ga.", "Our list of phases has no other structure of this formula, so none was compared."], "structure": {"cell": {"a": 2.939, "c": 8.737}, "sites": [["Ni", "2g", 0, 0, 0.3392], ["Ir", "1a", 0, 0, 0], ["Ga", "1d", 0.5, 0.5, 0.5], ["Ga", "2h", 0.5, 0.5, 0.1816]], "relaxed_in": "r²SCAN", "before_relaxation": {"source": "a calculated one from the Alexandria database", "space_group": "P4/mmm", "cell": {"a": 2.98, "c": 8.828}, "sites": [["Ni", "2g", 0, 0, 0.3389], ["Ir", "1a", 0, 0, 0], ["Ga", "1d", 0.5, 0.5, 0.5], ["Ga", "2h", 0.5, 0.5, 0.1811]]}}, "values": {"formation_energy_eV_per_atom": -0.38, "energy_above_hull_meV_per_atom": 56, "cohesive_energy_eV_per_atom": 4.54, "band_gap_eV": 0.0, "states_at_fermi_level_per_eV_per_atom": 0.35, "unenhanced_sommerfeld_coefficient_mJ_per_K2_per_mol_of_atoms": 0.82, "density_g_per_cm3": 11.41, "volume_Å3_per_atom": 12.58, "magnetic_order": "none", "formation_energy_with_spin_orbit_eV_per_atom": -0.371, "band_gap_with_spin_orbit_eV": 0.0, "states_at_fermi_level_with_spin_orbit_per_eV_per_atom": 0.35, "dimensions_of_bonding": 3, "is_polar": false, "nearest_neighbours_Å": {"Ni–Ga": 2.49, "Ir–Ga": 2.62}, "neighbours": {"Ni": "8 Ga (4 at 2.49 and 4 at 2.51 Å), 5 Ni (1 at 2.81 and 4 at 2.94 Å) and 1 Ir at 2.96 Å", "Ir": "8 Ga at 2.62 Å, 4 Ir at 2.94 Å and 2 Ni at 2.96 Å", "Ga1": "8 Ni at 2.51 Å and 6 Ga (2 at 2.78 and 4 at 2.94 Å)", "Ga2": "4 Ni at 2.49 Å, 4 Ir at 2.62 Å and 5 Ga (1 at 2.78 and 4 at 2.94 Å)"}, "lowest_mixture_of_other_formulas": [{"formula": "Ir3Ga5", "space_group": "P-4n2", "share_of_atoms": 0.444, "formation_energy_eV_per_atom": -0.517, "structure_is_from": "the Materials Project"}, {"formula": "Ni13Ga9", "space_group": "C2/m", "share_of_atoms": 0.407, "formation_energy_eV_per_atom": -0.376, "structure_is_from": "the Materials Project"}, {"formula": "Ni5Ga3", "space_group": "Cmmm", "share_of_atoms": 0.148, "formation_energy_eV_per_atom": -0.359, "structure_is_from": "the Materials Project"}], "energy_above_that_mixture_meV_per_atom": 56}, "notes_on_the_results": {"notes": ["No lower state came from starting with parallel spins."]}, "run_times": {"relaxation_and_ground_state": ["The learned potential PET-OMat, first guess at the structure, which DFT may not use (6 atoms): 11 s on 4 vCPUs (AMD EPYC).", "r²SCAN single point, 5 runs (6 atoms): from 4 s (128 k-points, spin-polarised) to 10 s (432 k-points, spin-polarised, light settings) on 4 vCPUs (AMD EPYC), summing to 35 s.", "r²SCAN relaxation (6 atoms, 486 k-points, 6 steps): 46 s on 4 vCPUs (AMD EPYC).", "r²SCAN single point with band energies (6 atoms, 588 k-points, bands at 256 k-points): 15 s on 4 vCPUs (AMD EPYC).", "r²SCAN single point with density of states (6 atoms, 288 k-points, 2,304-point k-mesh for the density of states): 14 s on 4 vCPUs (AMD EPYC).", "r²SCAN+SOC single point with density of states (6 atoms, 288 k-points, 2,304-point k-mesh for the density of states): 14 s on 16 vCPUs (AMD EPYC).", "Together these used 12 vCPU-minutes."]}}